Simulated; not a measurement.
{"formula": "BaAlSi5O2N7", "space_group": "P1", "property": "piezoelectric response", "method": {"name": "r²SCAN, from the Berry phases and stresses of strained cells, the Born charges and the vibrations at Γ, at 0 K", "program": "dft", "known_error": "In our tests of r²SCAN on three crystals like wurtzite, d₃₃ was 2 to 20% from the measured one, and a soft crystal's coefficients, or those whose electrons' and atoms' parts largely cancel, can be much further off."}, "notes": ["The coefficients are the independent ones of one domain, in Voigt's notation, with x along a and y in the plane of a and b. e is for a held strain, and d for a free crystal. Both change sign in the inverted crystal.", "The remaining notes are on the crystal's structure and ground state.", "The gap in r²SCAN is typically 20 to 30% too narrow, by our tests."], "values": {"largest_longitudinal_e_C_per_m2": 0.99, "largest_longitudinal_d_pC_per_N": 5.5, "largest_shear_d_pC_per_N": 12.0, "size_of_hydrostatic_d_pC_per_N": 3.5, "largest_longitudinal_g_mV_m_per_N": 43.0, "largest_thickness_coupling_k2_percent": 3.0, "largest_shear_thickness_coupling_k2_percent": 5.3, "largest_clamped_film_e31f_C_per_m2": 1.3, "largest_harvesting_figure_GPa": 13.3, "e_C_per_m2": {"e11": 0.83, "e12": -0.01, "e13": 0.25, "e14": -0.77, "e15": -0.02, "e16": -0.05, "e21": -0.17, "e22": 0.7, "e23": -0.08, "e24": 0.53, "e25": -0.32, "e26": 0.12, "e31": -0.14, "e32": 0.1, "e33": -0.28, "e34": 0.07, "e35": 0.17, "e36": -0.33}, "d_pC_per_N": {"d11": 2.6, "d12": -0.5, "d13": 1.3, "d14": -10.2, "d15": -0.2, "d16": -0.7, "d21": -1.0, "d22": 2.9, "d23": -1.9, "d24": 6.6, "d25": -3.5, "d26": 0.3, "d31": -0.4, "d32": 0.9, "d33": -1.3, "d34": 1.0, "d35": 0.6, "d36": -3.3}}, "structure": {"cell": {"a": 4.897, "b": 6.78, "c": 6.821, "alpha": 74.51, "beta": 69.67, "gamma": 69.05}, "sites": [["Ba", "1a", 0, 0, 0], ["Al", "1a", 0.6222, 0.5063, 0.1564], ["Si", "1a", 0.1222, 0.3089, 0.3432], ["Si", "1a", 0.2879, 0.8325, 0.4861], ["Si", "1a", 0.3041, 0.4394, 0.8636], ["Si", "1a", 0.6166, 0.1175, 0.5443], ["Si", "1a", 0.792, 0.632, 0.6676], ["O", "1a", 0.4166, 0.7503, 0.2563], ["O", "1a", 0.8739, 0.4753, 0.4996], ["N", "1a", 0.0155, 0.0753, 0.4591], ["N", "1a", 0.0393, 0.4202, 0.1075], ["N", "1a", 0.115, 0.6594, 0.6928], ["N", "1a", 0.4388, 0.1998, 0.7807], ["N", "1a", 0.4883, 0.2759, 0.3293], ["N", "1a", 0.5721, 0.5298, 0.8965], ["N", "1a", 0.5716, 0.8688, 0.5577]], "relaxed_in": "r²SCAN", "starting_structure": "a calculated one from the Materials Project"}, "ground_state": {"method": "r²SCAN", "program": "dft", "energy_above_hull_meV_per_atom": 0, "magnetic_order": "none"}, "notes_on_the_results": {"notes": ["Elastic constants, with the atoms free and no field: C₁₁ = 334, C₁₂ = 76.2, C₁₃ = 72.0, C₂₂ = 306, C₂₃ = 131, C₃₃ = 298, C₄₄ = 80.3, C₅₅ = 94.8 and C₆₆ = 92.9 GPa, among others.", "The longitudinal e is largest in size along (x, y, z) = (−0.19, 0.89, 0.41), at +0.99 C/m². Of that, −0.04 comes from the electrons with the atoms held, and +1.03 from the atoms' shifts, to which the vibration at 72 cm⁻¹ (68% Ba, 14% Si and 13% N, by kinetic energy) gives +0.59.", "A plate's most nearly longitudinal thickness vibration has a coupling k² of up to 3.0%, with the plate's normal along (x, y, z) = (−0.75, −0.36, 0.56). Along it, the static permittivity with the cell held is 10.3, and the stiffness against stretching is 310 GPa. A shear thickness vibration's k² is up to 5.3%, with the normal along (x, y, z) = (−0.74, 0.59, 0.32). Its motion is along (x, y, z) = (0.66, 0.65, 0.38), with an e of 0.90 C/m² in size and a stiffness at zero field of 125 GPa. The static permittivity along that normal is 13.0.", "In a film that its substrate holds in the plane, the transverse coefficient e₃₁,f, which is the charge on its faces for a stretch in the plane, is up to 1.30 C/m² in size, with the film's normal along (x, y, z) = (0.72, −0.49, 0.49). With that normal, e₃₁,f is −1.30 C/m² for a stretch along (x, y, z) = (0.07, 0.75, 0.66), against +0.17 for one across that. Of the −1.30, −0.15 comes from the electrons with the atoms held, and −1.15 from the atoms' shifts, which follow the vibration at 58 cm⁻¹ (67% Ba, 15% Si and 13% N, by kinetic energy). The harvesting figure e₃₁,f²/ε is up to 13.3 GPa, with the normal along (x, y, z) = (0.73, −0.48, 0.49), where the film's relative permittivity is 14.3.", "In size, the largest longitudinal d is 5.5 pC/N, along (x, y, z) = (−0.29, 0.85, 0.45). The largest voltage coefficient g of a plate with electrodes on its faces, which is d over the free crystal's permittivity, both along its normal, is 43.0 mV m/N, along (x, y, z) = (−0.27, 0.84, 0.47). The largest shear coefficient of any cut is 12.0 pC/N in size, with the field along (x, y, z) = (−0.53, 0.84, −0.07), and the shear in a plane that contains the field. The hydrostatic coefficient, which is the polarisation that an equal pressure on all sides gives, is 3.5 pC/N in size."]}, "run_times": {"this_property": ["r²SCAN DFPT Γ-point phonons, permittivity and Born charges with their ground state (16 atoms, 60 k-points, further k-points of its own for the field's response): 38 s on 16 vCPUs (AMD EPYC).", "r²SCAN single point with Berry-phase polarisation, 13 runs (16 atoms, 80 k-points): 22 to 43 s each on 4 vCPUs, summing to 6.7 min.", "Together these used 37 vCPU-minutes."]}}